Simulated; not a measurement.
{"formula": "WSe2", "space_group": "P6_3/mmc", "property": "the optical frequencies, with the atoms that move in each", "method": {"name": "lattice dynamics at Γ, starting from the crystal as relaxed in HSEsol", "program": "our DFT code", "run_in": "HSEsol", "as_run": ["Our DFT code calculated the vibrations at Γ by perturbation theory in HSEsol, for the relaxed crystal."], "in_general": "The harmonic frequencies at the zone centre of the primitive cell are calculated in the ground state's own method and magnetic order, for a metal or an insulator. They leave out the longitudinal shift, anharmonicity and the rest of the zone, so they can't show that a crystal is stable. Against 15 or more crystals' measurements, r²SCAN's and HSE06's highest frequency was typically 2 or 3% off, more if soft. Our DFT code gives the force constants, or VASP the forces on displaced atoms, from which our own scripts take them. The scripts impose the crystal's symmetry and the acoustic sum rule, and find the modes."}, "notes": ["Our DFT code calculated the vibrations at Γ by perturbation theory in HSEsol, for the relaxed crystal."], "caution": "Some of these results are doubtful; see the notes after them.", "structure": {"cell": {"a": 3.258, "c": 13.381}, "sites": [["W", "2c", "1/3", "2/3", 0.25], ["Se", "4f", "1/3", "2/3", 0.626]], "relaxed_in": "HSEsol", "starting_structure": "a measured one from the Crystallography Open Database"}, "values": {"lowest_optical_vibration_at_Γ_in_cm⁻¹": 18, "highest_vibration_at_Γ_without_the_longitudinal_shift_in_cm⁻¹": 324}, "notes_on_the_results": {"notes": ["Optical vibrations at Γ in cm⁻¹, each with the element that has the largest share of its kinetic energy: 18 (×2, 54% W), 24 (54% W), 182 (×2, 100% Se), 183 (×2, 100% Se), 260 (100% Se), 260 (×2, 54% Se), 260 (×2, 54% Se), 261 (100% Se), 323 (54% Se), 324 (54% Se). In a polar crystal these are the transverse frequencies.", "The lowest frequency is too near zero to tell whether the crystal would distort, since for such a vibration a real one under 20 cm⁻¹ can't be told from an imaginary one.", "Each element's frequency in cm⁻¹, if one of its atoms moved in every primitive cell, all in step, with the other atoms held, as a root mean square over sites and directions: W 192 and Se 210. That leaves out the forces between an atom and its own copies, the nearest 3.3 Å away, so an atom that moved alone could be far faster. The root mean square of all the frequencies at Γ, with the three acoustic ones as zero, is 204 cm⁻¹."], "on_the_method": {"caveats": ["The lowest frequency is too near zero to tell whether the crystal would distort, since for such a vibration a real one under 20 cm⁻¹ can't be told from an imaginary one."]}}, "run_times": {"this_calculation": ["Our DFT code, HSEsol DFPT Γ-point phonons with their ground state (6 atoms, 128 k-points): 3.4 min on 16 vCPUs (AMD EPYC)."]}}